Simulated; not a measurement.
{"formula": "La5O2NS4", "space_group": "C2/m", "property": "point defect", "of": {"defect": "F on O's site", "site": ["O", "4i", 0.4966, 0, 0.0857]}, "method": {"name": "HSE06 supercell at one k-point, with the atoms held where r²SCAN left them after a search in PBEsol, and corrected for its size", "program": "VASP 6.6.1, with our DFT code for the band gap and the permittivities, and pydefect 0.10.1 for the correction", "known_error": "Twenty donors' levels were 0.13 eV from measured ones on average, but the eight deeper than 0.1 eV were 0.3 off and the worst 1.2."}, "notes": ["Charges from +1 to −1 were calculated, in a supercell of 72 atoms whose images lie 10.0 Å apart. There, at one mean-value k-point, away from Γ, VASP relaxed nine defect structures with PBEsol, and then, with r²SCAN, the best at each charge that the defect held. A relaxation stops, often at its first step in the second functional, once it is predicted to gain under 4 meV more in the first or 8 meV in the second, and that gain is counted. One that runs out of steps may have up to 50 meV left. The size correction (after Kumagai and Oba) uses a static permittivity of 19 to 21 by axis. Of two sites it is on the one that is lowest at a charge of +1, by 0.07 eV in PBEsol. Its other charges were started only there, and on another site its levels may differ.", "A DX centre isn't ruled out, since the search has missed that deep state of charge −1 in other such donors. Only the nearest neighbours are listed, so longer bonds may be left out.", "A shallow level's depth isn't the hybrid's own, since the model takes its mass and permittivity from the study in r²SCAN.", "The remaining notes are on the crystal's structure and ground state.", "The gap in r²SCAN is typically 20 to 30% too narrow, by our tests."], "caution": "Some of these results are doubtful; see the notes after them.", "structure": {"cell": {"a": 15.784, "b": 4.097, "c": 16.79, "beta": 101.04}, "sites": [["La", "4i", 0.0165, 0, 0.1673], ["La", "4i", 0.0778, 0, 0.5933], ["La", "4i", 0.2667, 0, 0.2064], ["La", "4i", 0.3592, 0, 0.5859], ["La", "4i", 0.3756, 0, 0.9755], ["O", "4i", 0.1379, 0, 0.0964], ["O", "4i", 0.4966, 0, 0.0857], ["N", "4i", 0.0728, 0, 0.4504], ["S", "4i", 0.1785, 0, 0.9005], ["S", "4i", 0.2869, 0, 0.4058], ["S", "4i", 0.3424, 0, 0.7567], ["S", "4i", 0.453, 0, 0.2836]], "relaxed_in": "r²SCAN", "starting_structure": "a calculated one from the Materials Project"}, "values": {"host_band_gap_eV": 2.27, "stable_charges": [1, 0], "further_charges_may_be_stable": true, "transition_levels": [{"charges": "+1/0", "above_valence_band_eV": 2.23, "below_conduction_band_eV": 0.04, "kind": "shallow donor"}]}, "ground_state": {"method": "r²SCAN", "program": "our DFT code", "energy_above_hull_meV_per_atom": 3, "magnetic_order": "none"}, "notes_on_the_results": {"notes": ["VASP then ran HSE06 on two of the defect's structures and on the perfect cell, with the atoms held. Those are the states that were stable in r²SCAN or might become so, and the hybrid hasn't tested any other charge. The valence-band top is the perfect cell's highest level, moved by r²SCAN's step from its k-point to the true top, and the gap of 2.3 eV is HSE06's by our DFT code.", "As the Fermi level rises through the gap, the defect's charge goes from +1 to 0. (+1/0) is shallow: no deeper state of its electron was found, and a hydrogen-like model with a calculated band mass of 1.3 free-electron masses binds it by roughly 0.045 eV. No negative state was found to be stable in the gap.", "Counting from the valence-band top, the study from r²SCAN's energies, in the same gap, has (+1/0) shallow, about 0.045 eV from the conduction-band bottom by a hydrogen-like model.", "At a charge of +1, it has 4 La at 2.51 to 2.60 Å and 3 O at 2.84 to 2.99 Å, where O had 4 La at 2.39 to 2.45 Å and 3 O at 2.90 to 3.01 Å.", "In HSE06 some of the charge is in a band at a charge of 0, so that state is left out.", "Much of the conduction-band bottom lies on La, whose 4f levels r²SCAN misplaces, so the defect's levels are less sure than usual.", "These further numbers aren't settled. A state at a charge of 0 isn't counted, since some of the charge is in a band. If it is counted, then by HSE06's own states, at +1 and 0, (+1/0) lies 0.09 eV below the conduction-band bottom. The energy of so spread an electron depends on the cell. At its one k-point, the perfect crystal's lowest empty level lies 0.15 eV above the conduction-band bottom, and the electron gains up to 0.08 eV by exchange with itself."]}, "run_times": {"this_property": ["Our DFT code, r²SCAN single point (24 atoms, 24 k-points): 19 s on 4 vCPUs (Intel Xeon).", "Our DFT code, HSE06 single point with band energies (24 atoms, 24 k-points, bands at 3 k-points): 4.4 min on 32 vCPUs (Intel Xeon).", "Our DFT code, r²SCAN single point with band energies (24 atoms, 40 k-points, bands at 4 k-points): 13 s on 16 vCPUs (Intel Xeon).", "Our DFT code, r²SCAN DFPT Γ-point phonons, permittivity and Born charges with their ground state (24 atoms, 40 k-points, 160-point k-mesh for the field's response in a reduced basis): 66 min on 16 vCPUs (AMD EPYC).", "pydefect, finite-size charge corrections, 10 runs: 1 to 2 s each on 4 vCPUs (AMD EPYC), summing to 19 s.", "Its runs, timed or not, include those on the perfect crystal, and the semilocal search for the defect's structures."]}}